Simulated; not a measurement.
{"formula": "CaGa2Al", "space_group": "Cmcm", "property": "optical response and colour of a metal", "method": {"name": "r²SCAN", "program": "dft", "known_error": "In our tests on 21 metals, its reflectance near 633 nm missed the measured one by 4 percentage points in the median, but by 19 to 28 in copper, TiN and AuAl₂, and in an earlier test by 38 in VN."}, "notes": ["The spectrum is that of independent particles, without local fields or spin–orbit coupling. The free electrons' damping isn't calculated, but taken as 0.1 eV. The transitions between bands are smeared by 0.1 eV, and their lifetimes, which would smooth peaks and dips, are left out.", "A reflectance is a flat surface's at normal incidence, and the colour is that of its mirror reflection in daylight. They and ε are means over polarisations. The film is free-standing and has that mean ε, and the sunlight is AM1.5G. The sphere is far smaller than the wavelength, and a value for a range is a mean over photon energy. The dip is the lowest clear local minimum from 390 to 750 nm, and its place is only rough.", "The lowest plasmon is taken as the first energy at which ε₁ rises through zero with an ε₂ under 2, or under 5 if that zero is sharp. The strongest peak of energy loss can lie far higher. Over 8 eV ε₁ often grazes zero, so the plasmon can be many eV wide, and another zero could have counted. Its energy hasn't been tested against measurement."], "structure": {"cell": {"a": 4.344, "b": 11.023, "c": 6.724}, "sites": [["Ca", "4c", 0, 0.081, 0.25], ["Ga", "8f", 0, 0.3808, 0.0534], ["Al", "4c", 0, 0.7939, 0.25]], "relaxed_in": "r²SCAN", "starting_structure": "a calculated one from the Alexandria database"}, "values": {"unscreened_plasma_energy_of_free_electrons_eV": 4.78, "least_unscreened_plasma_energy_over_polarisations_eV": 4.4, "polarisation_of_plasmon_and_onset": "along b", "lowest_plasmon_eV": 13.48, "interband_onset_eV": null, "reflectance_percent": {"450 nm": 66, "550 nm": 60, "633 nm": 57, "650 nm": 58}, "permittivity_at_633_nm": {"ε1": 0.59, "ε2": 25}, "dip_in_reflectance": {"wavelength_nm": 600, "reflectance_percent": 56}, "interband_ε2": {"0.5 eV": 32, "0.75 eV": 54, "1 eV": 46, "1.25 eV": 33, "1.5 eV": 29, "2 eV": 25, "3 eV": 19, "5 eV": 4.5}, "colour_CIELAB": {"L*": 82, "a*": -1, "b*": -5, "C*": 6}, "sunlight_absorbed_by_an_opaque_piece_percent": 36, "daylight_through_a_10_nm_film_percent": 15, "width_of_hyperbolic_range_eV": 0.0, "absorption_of_a_small_sphere_in_water_um2_per_um3": {"400 to 700 nm": 9.8, "700 to 1350 nm": 4.3}, "mean_interband_ε2_from_800_to_2500_nm": 40}, "ground_state": {"method": "r²SCAN", "program": "dft", "energy_above_hull_meV_per_atom": 102, "magnetic_order": "none"}, "notes_on_the_results": {"notes": ["The free electrons' plasma energy is 4.78 eV (4.4 along a, 5.0 along b and 4.9 along c). The plasmon is given for light polarised along b, where the crystal conducts best. That polarisation's ε₁ first rises through zero at 0.63 eV, but with an ε₂ of 60 that is too damped to count as a plasmon. The lowest zero that is sharp, or has little loss, is the plasmon at 13.48 eV.", "Up to 8 eV, the mean ε₂ of the transitions between bands has local peaks of 54 at 0.8 eV and 31 at 2.4 eV. For light polarised along b, the ε₂ of the transitions between bands is already over 1 at 0.3 eV, the lowest energy that is looked at, so no onset is given. A clear window, in which it stays under 1 just above the plasmon, is looked for only where the plasmon lies under 5 eV.", "At 633 nm, by axis, ε is 5.3 + 27i along a, 2.2 + 23i along b and −5.7 + 25i along c. Depending on the polarisation, it reflects 56% along a, 54% along b and 62% along c, a contrast of 8 points.", "The absorption of a small sphere of it in water has no strong, clear peak between 0.5 and 5 eV, but rises to 86 μm² per μm³ by 5 eV. The sphere's plasmon needs ε₁ near −3.5 and a small ε₂.", "From 1.03 eV to 2.39 eV, ε₁ is negative for one polarisation and positive for another, and that is the widest of several such stretches. But to count as hyperbolic it has to be larger in size than ε₂ in both, and no such range is 0.05 eV wide. Within that stretch it comes nearest at 1.46 eV, where ε is 9.8 + 26i along a, −9.0 + 23i along b and −7.1 + 41i along c.", "The remaining notes are on the crystal's structure and ground state.", "Another structure of this formula, one from Alexandria in space group Pnma, lies 85 meV per atom below the crystal."]}, "run_times": {"this_property": ["r²SCAN single point with independent-particle optics (8 atoms, 384 k-points, 97 bands, k·p interpolation between the k-points): 1.7 min on 4 vCPUs (Intel Xeon)."]}}